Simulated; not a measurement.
{"formula": "Zr5FePt2", "space_group": "Pbam", "property": "optical response and colour of a metal", "method": {"name": "r²SCAN", "program": "dft", "known_error": "In our tests on 21 metals, its reflectance near 633 nm missed the measured one by 4 percentage points in the median, but by 19 to 28 in copper, TiN and AuAl₂, and in an earlier test by 38 in VN."}, "notes": ["The spectrum is that of independent particles, without local fields or spin–orbit coupling. The free electrons' damping isn't calculated, but taken as 0.1 eV. The transitions between bands are smeared by 0.1 eV, and their lifetimes, which would smooth peaks and dips, are left out.", "A reflectance is a flat surface's at normal incidence, and the colour is that of its mirror reflection in daylight. They and ε are means over polarisations. The film is free-standing and has that mean ε, and the sunlight is AM1.5G. The sphere is far smaller than the wavelength, and a value for a range is a mean over photon energy.", "The lowest plasmon is taken as the first energy at which ε₁ rises through zero with an ε₂ under 2, or under 5 if that zero is sharp. The strongest peak of energy loss can lie far higher. Over 8 eV ε₁ often grazes zero, so the plasmon can be many eV wide, and another zero could have counted. Its energy hasn't been tested against measurement.", "The remaining notes are on the crystal's structure and ground state.", "r²SCAN puts the magnetic metals Cr, Fe and Co too low in energy beside many of their compounds, so one that has been made can seem unstable, most of all where that element is among its competing phases."], "values": {"unscreened_plasma_energy_of_free_electrons_eV": 2.64, "least_unscreened_plasma_energy_over_polarisations_eV": 2.31, "polarisation_of_plasmon_and_onset": "along c", "lowest_plasmon_eV": 15.01, "interband_onset_eV": null, "reflectance_percent": {"450 nm": 50, "550 nm": 53, "633 nm": 54, "650 nm": 55}, "permittivity_at_633_nm": {"ε1": 1.7, "ε2": 22}, "interband_ε2": {"0.5 eV": 70, "0.75 eV": 48, "1 eV": 36, "1.25 eV": 29, "1.5 eV": 27, "2 eV": 22, "3 eV": 17, "5 eV": 10}, "colour_CIELAB": {"L*": 78, "a*": 0, "b*": 2, "C*": 2}, "sunlight_absorbed_by_an_opaque_piece_percent": 43, "daylight_through_a_10_nm_film_percent": 21, "width_of_hyperbolic_range_eV": 0.0, "absorption_of_a_small_sphere_in_water_um2_per_um3": {"400 to 700 nm": 13, "700 to 1350 nm": 4.7}, "mean_interband_ε2_from_800_to_2500_nm": 39}, "structure": {"cell": {"a": 7.293, "b": 10.25, "c": 4.231}, "sites": [["Zr", "2a", 0, 0, 0], ["Zr", "4g", 0.1441, 0.2999, 0], ["Zr", "4h", 0.1806, 0.5824, 0.5], ["Fe", "2c", 0, 0.5, 0], ["Pt", "4h", 0.064, 0.8368, 0.5]], "relaxed_in": "r²SCAN", "starting_structure": "a calculated one from the Alexandria database"}, "ground_state": {"method": "r²SCAN", "program": "dft", "energy_above_hull_meV_per_atom": 80, "magnetic_order": "none"}, "notes_on_the_results": {"notes": ["The free electrons' plasma energy is 2.64 eV (2.3 along a, 2.4 along b and 3.1 along c). The plasmon is given for light polarised along c, where the crystal conducts best. That polarisation's ε₁ first rises through zero at 1.95 eV, but with an ε₂ of 16 that is too damped to count as a plasmon. The lowest zero that is sharp, or has little loss, is the plasmon at 15.01 eV.", "For light polarised along c, the ε₂ of the transitions between bands is already over 1 at 0.3 eV, the lowest energy that is looked at, so no onset is given. A clear window, in which it stays under 1 just above the plasmon, is looked for only where the plasmon lies under 5 eV.", "At 633 nm, by axis, ε is 7.2 + 22i along a, −2.2 + 28i along b and 0.12 + 16i along c. Depending on the polarisation, it reflects 51% along a, 61% along b and 50% along c, a contrast of 11 points.", "The absorption of a small sphere of it in water has no strong, clear peak between 0.5 and 5 eV, but rises to 51 μm² per μm³ by 5 eV. The sphere's plasmon needs ε₁ near −3.5 and a small ε₂.", "From 0.45 eV to 4.10 eV, ε₁ is negative for one polarisation and positive for another. But to count as hyperbolic it has to be larger in size than ε₂ in both, and no such range is 0.05 eV wide. Within that stretch it comes nearest at 0.72 eV, where ε is 13 + 42i along a, 10 + 62i along b and −21 + 43i along c."]}, "run_times": {"this_property": ["r²SCAN single point with independent-particle optics (16 atoms, 200 k-points, 100-point k-mesh for the optics, 285 bands, k·p interpolation between the k-points): 68 s on 16 vCPUs (AMD EPYC)."]}}